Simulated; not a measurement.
{"formula": "CaLaAgTeSe2", "space_group": "Cmcm", "property": "effective masses", "method": {"name": "r²SCAN+rVV10 without spin–orbit coupling or phonons, as the bare bands' conductivity masses, averaged over each edge's carriers at 300 K", "program": "The DFT code and BoltzTraP2 26.3.1", "known_error": "In our tests against HSE06 with spin–orbit coupling, r²SCAN's mean masses were 8% off for the electrons of 12 semiconductors and 13% off for the holes of nine, which were mostly too light."}, "notes": ["A carrier's mass is the harmonic mean over directions.", "The distance to the next band is the least at one k-point, among the states within 0.1 eV of the edge.", "Spin–orbit coupling on its heavy atoms can change the masses markedly.", "Coordinates of k are in the reciprocal axes of the conventional cell.", "The remaining notes are on the crystal's structure and ground state.", "r²SCAN+rVV10 puts Cu's and Ag's filled d levels too high, so such a compound's gap is typically 0.6 to 1.1 eV too narrow, and can close."], "values": {"electron_mass_mₑ": 0.91, "electron_masses_by_direction_mₑ": {"along a": 0.49, "along c": 1.3, "along b": 2.2}, "electron_density_of_states_mass_mₑ": 1.4, "effective_density_of_conduction_states_at_300_K_per_cm3": 4.1e+19, "conduction_bottom_at": "near k = (0, 0.83, 0)", "distance_to_the_next_conduction_band_eV": 0.1, "hole_mass_mₑ": 0.64, "hole_masses_by_direction_mₑ": {"along a": 0.26, "along c": 1.6, "along b": 6.6}, "hole_density_of_states_mass_mₑ": 1.3, "effective_density_of_valence_states_at_300_K_per_cm3": 3.6e+19, "valence_top_at": "near k = (0, 0.83, 0)", "distance_to_the_next_valence_band_eV": 0.12}, "structure": {"cell": {"a": 4.207, "b": 14.008, "c": 11.598}, "sites": [["Ag", "4c", 0, 0.4822, 0.25], ["Ca", "4c", 0, 0.783, 0.25], ["La", "4a", 0, 0, 0], ["Te", "4c", 0, 0.1115, 0.25], ["Se", "8f", 0, 0.3603, 0.0781]], "relaxed_in": "r²SCAN+rVV10", "starting_structure": "a calculated one from the Open Quantum Materials Database"}, "ground_state": {"method": "r²SCAN+rVV10", "program": "dft", "energy_above_hull_meV_per_atom": 122, "magnetic_order": "none"}, "run_times": {"this_property": ["r²SCAN+rVV10 single point with band energies, 5 runs (12 atoms, 24 k-points): from 11 s (bands at 40 k-points) to 28 s (bands at 320 k-points) on 16 vCPUs (AMD EPYC), summing to 92 s.", "r²SCAN+rVV10 single point with band energies (12 atoms, 24 k-points, bands at 1 k-point): 15 s on 4 vCPUs (AMD EPYC).", "BoltzTraP2, band interpolation and Boltzmann transport (12 atoms, 6 bands, 347 irreducible k-points): 3 s on 4 vCPUs (Intel Xeon).", "Together these used 26 vCPU-minutes."]}}